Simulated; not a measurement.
{"formula": "SnIr2Te6", "space_group": "C2/m", "property": "Mössbauer parameters", "of": {"nucleus": "119Sn"}, "method": {"name": "r²SCAN+rVV10", "program": "dft", "known_error": "In our tests its isomer shifts missed 27 measured ones by 0.12 mm/s on average, and its splittings were typically a quarter off, and too large for tin(II)."}, "notes": ["The parameters are for atoms at rest. Velocities are for the γ ray of 23.87 keV. The splitting has the sign of eQVzz, for the excited level's tabulated quadrupole moment Q of −132 mb (Stone, IAEA, INDC(NDS)-0833, 2021).", "The isomer shift is against CaSnO₃ or SnO₂, from the density at the nucleus by a straight line that is fitted to the measured shifts of 27 sites. How well it ranks similar crystals hasn't been tested.", "Spin–orbit coupling is left out, which can move the gradients at and beside Sn, Ir and Te. In our tests it moved some heavy elements' by next to nothing, and Bi's in Bi₂Se₃ by over half."], "structure": {"cell": {"a": 21.077, "b": 4.078, "c": 5.719, "beta": 93.3}, "sites": [["Sn", "2a", 0, 0, 0], ["Ir", "4i", 0.3338, 0, 0.5345], ["Te", "4i", 0.1323, 0, 0.1875], ["Te", "4i", 0.2182, 0, 0.7114], ["Te", "4i", 0.4451, 0, 0.3333]], "relaxed_in": "r²SCAN+rVV10", "starting_structure": "a calculated one from the Open Quantum Materials Database"}, "values": {"sites": {"Sn": {"isomer_shift_mm_per_s": 2.74, "quadrupole_splitting_mm_per_s": 0.87, "Vzz_1e21_V_per_m2": -10.3, "asymmetry": 0.35, "Vzz_axis": "towards a neighbouring Te"}}}, "ground_state": {"method": "r²SCAN+rVV10", "program": "dft", "energy_above_hull_meV_per_atom": 106, "magnetic_order": "none"}, "notes_on_the_results": {"notes": ["By Löwdin's projections, Sn's valence shell holds 1.66 s and 2.22 p electrons, of which the p orbital along the axis of Vzz holds 0.78 electrons, and the two across it 0.72 each on average. These counts move charge from anions to cations, so they compare only between sites with like neighbours, and to about 0.03 electron. In our tests an imbalance of under 0.2 electron followed the gradient poorly. In a few test crystals an s electron was worth about +3.6 mm/s of shift, and a p electron −0.4."]}, "run_times": {"this_property": ["r²SCAN+rVV10 single point with electric field gradients, 2 runs (9 atoms): 26 s (972 k-points) and 40 s (1,600 k-points) on 16 vCPUs (AMD EPYC).", "r²SCAN+rVV10 single point (9 atoms, 400 k-points): 20 s on 16 vCPUs (AMD EPYC).", "Together these used 23 vCPU-minutes."]}}